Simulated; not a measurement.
{"subject": "Segregation of Zn in place of Ti to the (011) twin boundary of TiSi2 (C54)", "series": ["Guests in place of Ti at the (011) twin boundary of TiSi2 (C54), in which the guest changes", "Zn in place of Ti at the grain boundaries of TiSi2 (C54), in which the boundary changes"], "method": "Plane-wave PAW r²SCAN, at a cutoff of 360 eV, with no spin–orbit coupling, zero-point energy or entropy. The periodic cell has 192 sites and one guest for every 1.13 nm² of the boundary, 11.2 Å from its images. Its size is fixed, and its second boundary, whose atoms are held, is 12.0 Å away. The learned potential PET-MAD proposed forms at the boundary from 24 starts. r²SCAN relaxed 2 of those forms, mostly the likeliest to be lowest. The perfect crystal, in a cell of 96 sites, was searched likewise. Throughout, the perfect crystal included, the guest replaces one Ti atom. It may prefer another sort of site, which isn't compared here. A guest beside a vacancy wasn't tried, and a large one may lie lower there. Relaxations ran to 0.015 eV/Å, looser than the program's default, on 4 k-points with a Gaussian smearing of 0.25 eV. Each energy is a single point on 22 k-points, at a smearing of 0.15 eV, with a search for lower electronic states, extrapolated to no smearing. In those the program solves a few k-points and interpolates to the rest, which isn't its default, and the search's trials take a coarser mesh. The other cells' meshes are about as dense. The other methods are such single points on r²SCAN's lowest structures, scaled to their own volume of TiSi2: PBEsol (330 eV, lengths × 0.996) and RPBE (330 eV, lengths × 1.0114). Neighbours are an element's atoms up to 1.25 times as far as its nearest. A segregation energy is a form's energy less that of the guest's lowest form in the perfect crystal, so a negative one means that the boundary binds it. Whether the guest would dissolve or precipitate isn't tested.", "known_errors": "In our tests on 6 cases in conducting compounds, twice the area moved the lowest segregation energy by 0.03 eV on average (3% of the mean size, and at most 0.05 eV), and the change in the work of separation by 0.02 eV on average (2% of the mean size, and at most 0.03 eV). Harder searches on other potentials found a form over 0.05 eV lower, in the bulk or at the boundary, in 1 of 20 random cases, and on the faces in 1 of 20. The wider cells were of NiAl, RuAl and TiN, the searches were in those, ZrN and TaN, and neither had a silicide or an antisite.", "lab_check": "Too few measurements could be compared to pass or fail our segregation energies in conducting compounds. Against the only one, a loosely measured free energy in NiAl, r²SCAN bound the guest too strongly, by 438% of the measured size.", "clean_boundary": {"method": "r²SCAN", "crystal": "C54", "disorientation_deg": 88.03, "energy_J_m2": 0.273, "excess_volume_A": 0.12, "work_of_separation_J_m2": 3.71, "roomiest_hole_radius_A": 2.19, "roomiest_hole_radius_in_the_bulk_A": 1.74, "repeat_in_coincidence_cells": 1, "found_by": "A search of 1,394 trials on interatomic potentials, ranked by the learned PET-MAD, varied the grains' slide, the boundary's number of atoms and its repeat, at the crystal's composition. r²SCAN relaxed the lowest candidates, and this is the lowest of those that ended soundly, or the simplest that ties with it."}, "in_the_perfect_crystal": [{"form": "in place of Ti", "r²SCAN": {"site_without_the_guest": {"neighbours": "10 Si at a mean 2.67 Å and 4 Ti at a mean 3.19 Å", "Voronoi_volume_A3": 14.0}, "guest_to_neighbours_A": {"Si": [2.6, 2.6, 2.6, 2.6, 2.85, 2.85, 2.85, 2.86, 2.91, 2.91], "Ti": [3.19, 3.19, 3.2, 3.2]}, "guest_Voronoi_volume_A3": 15.3, "largest_move_of_the_host_A": 0.13, "guest_Bader_charge_e": 0.28}}], "at_the_boundary": [{"form": "in place of Ti, on the plane (the roomiest site)", "such_places_per_nm2": 7.07, "r²SCAN": {"site_without_the_guest": {"neighbours": "10 Si at a mean 2.71 Å and 4 Ti at a mean 3.23 Å", "Voronoi_volume_A3": 15.1}, "guest_off_that_site_A": 0.41, "guest_to_neighbours_A": {"Si": [2.64, 2.64, 2.74, 2.74, 2.81, 2.81, 2.88, 2.88, 2.9, 2.9], "Ti": [2.92, 3.25, 3.25, 3.63]}, "guest_Voronoi_volume_A3": 16.3, "largest_move_of_the_host_A": 0.15, "guest_Bader_charge_e": 0.3, "segregation_energy_eV": -0.64}}, {"form": "in place of Ti, 3.0 Å from the plane (the tightest site)", "such_places_per_nm2": 14.13, "r²SCAN": {"site_without_the_guest": {"neighbours": "10 Si at a mean 2.66 Å and 4 Ti at a mean 3.21 Å", "Voronoi_volume_A3": 13.9}, "guest_to_neighbours_A": {"Si": [2.53, 2.58, 2.6, 2.62, 2.68, 2.72, 2.85, 2.91, 2.94, 3.03], "Ti": [2.94, 3.14, 3.34, 3.44]}, "guest_Voronoi_volume_A3": 14.9, "largest_move_of_the_host_A": 0.16, "guest_Bader_charge_e": 0.28, "segregation_energy_eV": 0.12}}], "lowest_form": {"segregation_energy_eV": {"r²SCAN": -0.64, "PBEsol": -0.6, "RPBE": -0.59}, "agreement": "The methods agree on the sign. In r²SCAN, PBEsol and RPBE the boundary binds the guest. They span 0.05 eV, or 8% of the largest."}, "cohesion": {"method": "The cell is parted at the weakest cut that was found for the clean boundary (others may be as weak) by 13 Å of vacuum, with a dipole correction, and relaxed. The change in the work of separation is the guest's energy on the faces less that in its lowest form at the boundary (Rice and Wang's measure), so a positive one strengthens it and a negative one embrittles it. This is ideal brittle parting, with no plasticity, and it matters only as far as the guest gathers there. r²SCAN relaxed 3 of the potential's forms on the faces.", "lab_check": "Too few measurements could be compared to pass or fail our changes to cohesion in conducting compounds. r²SCAN had the right sign for 0 of 2 guests that mechanical tests find to strengthen NiAl's boundaries, or for 2 of 2 with the guest left where the cut finds it. No other compound was checked.", "doubts": ["Some of these results are doubtful; see the notes after them."], "with_the_guest_in_its_lowest_form_on_or_just_under_either_face": {"form": "in place of Ti, 1.4 Å beneath the outermost plane of a face, though open to the vacuum", "r²SCAN": {"site_without_the_guest": {"neighbours": "6 Si at a mean 2.64 Å and 3 Ti at a mean 3.21 Å"}, "guest_to_neighbours_A": {"Si": [2.56, 2.62, 2.63, 2.65, 2.67, 2.7], "Ti": [3.06, 3.15, 3.36]}, "largest_move_of_the_host_A": 0.26, "guest_Bader_charge_e": 0.15, "change_in_work_function_eV": 0.08, "segregation_energy_eV": -2.69}, "change_in_work_of_separation_eV_per_guest": {"r²SCAN": -2.05, "PBEsol": -2.04, "RPBE": -1.94}, "at_this_coverage": {"r²SCAN": {"J_m2": -0.29, "percent_of_the_clean_work": -7.8}}, "agreement": "The methods agree on the sign. In r²SCAN, PBEsol and RPBE it lowers the work of separation of the boundary. They span 0.11 eV, or 5% of the largest."}, "with_the_guest_left_where_that_cut_finds_it": "the same form", "notes_on_the_results": {"doubts": ["Relaxed again without the guest, the host of the lowest form on the faces ends in another form, 0.18 eV below the clean parted cell in r²SCAN. The guest's energies there count from that host. If it takes that form only once the guest has gone, they're too high by as much."]}}, "structure": {"about": "The lowest form at the boundary, relaxed in r²SCAN, in Å, from the guest outwards. The boundary is normal to z.", "cell": [[9.558, 5.923, 0.0], [-9.558, 5.923, 0.0], [0.0, 0.0, 23.911]], "atoms": "Zn 0.00 0.00 0.00; Si 0.11 -1.61 -2.09; Si 0.11 -1.60 2.09; Si -2.40 -0.56 -1.19; Si -2.40 -0.56 1.19; Si 1.28 1.45 2.04; Si 1.28 1.45 -2.04; Si 2.56 -0.62 1.16; Si 2.56 -0.62 -1.16; Si -0.99 2.47 -1.15; Si -0.99 2.47 1.15; Ti 1.33 -2.60 0.00; Ti -1.07 0.52 3.03; Ti -1.07 0.52 -3.03; Ti 1.32 3.38 0.00; Si -1.09 -3.52 1.15; Si -1.10 -3.52 -1.15; Si 1.30 -0.39 -3.96; Si 1.30 -0.38 3.96; Si -3.47 1.48 -1.99; Si -3.47 1.48 1.99; Ti -3.43 -2.58 0.00; Ti -2.29 -2.44 -3.03; Ti -2.29 -2.44 3.03; Si 3.69 2.42 -1.15; Si 3.69 2.42 1.15; Ti 2.48 -2.44 3.04; Ti 2.48 -2.44 -3.04; Ti -4.70 0.41 0.00; Si 0.11 2.58 3.98; Si 0.11 2.58 -3.98; Ti -3.42 3.32 0.00; Ti 3.69 0.54 3.01; Ti 3.69 0.54 -3.01; Ti 4.85 0.39 0.00; Si 0.11 4.44 -2.03; Si 0.11 4.44 2.02; Si 1.30 -4.48 -2.00; Si 1.30 -4.48 2.00; Ti -2.28 3.49 -3.03; Ti -2.29 3.49 3.03; Si 3.69 -3.51 1.15; Si 3.69 -3.51 -1.15; Si 0.11 -3.37 4.00; Si 0.11 -3.37 -4.00; Ti 2.48 3.50 3.04; Ti 2.48 3.50 -3.04; Si -3.48 -0.40 -3.98; Si -3.48 -0.40 3.98; Si -4.69 -1.51 2.00; Si -4.69 -1.51 -2.00; Si -1.09 -1.42 5.03; Si -1.09 -1.41 -5.03; Si 4.89 -1.51 2.00; Si 4.89 -1.52 -2.00; Ti 0.08 -5.54 0.00; Si -2.29 1.55 5.02; Si -2.28 1.55 -5.02; Si 2.49 1.55 5.03; Si 2.49 1.55 -5.03; Ti 0.11 0.63 -5.96; Ti 0.10 0.63 5.97; Si 3.69 -1.42 5.03; Si 3.69 -1.42 -5.03; Ti 1.30 -2.33 5.98; Ti 1.30 -2.33 -5.99; Si 6.09 1.44 2.00; Si 6.09 1.44 -2.00; Ti -5.86 0.54 3.03; Ti -5.86 0.53 -3.03; Si -4.67 2.56 -3.99; Si -4.67 2.56 3.99; Si 4.89 2.57 3.98; Si 4.89 2.57 -3.98; Si -1.09 4.51 5.03; Si -1.09 4.51 -5.03; Si -2.29 -4.37 5.03; Si -2.29 -4.37 -5.03; Ti 1.30 3.60 5.98; Ti 1.30 3.60 -5.99; Si 2.49 -4.37 5.03; Si 2.49 -4.37 -5.03; Si -7.07 -0.55 -1.16; Si -7.07 -0.55 1.16; Si 6.07 -0.40 3.98; Si 6.07 -0.40 -3.98; Ti -3.48 -2.33 5.98; Ti -3.48 -2.33 -5.98; Si -2.29 -0.29 6.93; Si -2.29 -0.29 -6.94; Si 2.49 -0.29 6.93; Si 2.49 -0.29 -6.93; Si 7.28 -0.56 1.15; Si 7.28 -0.56 -1.15; Si -1.08 2.67 6.93; Si -1.08 2.67 -6.93; Ti -4.67 0.63 -5.98; Ti -4.67 0.63 5.98; Si -1.09 -3.25 6.94; Si -1.09 -3.25 -6.94; Ti 4.88 0.63 -5.98; Ti 4.88 0.63 5.98; Ti -3.48 3.59 5.97; Ti -3.48 3.59 -5.98; Si -5.87 -1.41 5.03; Si -5.87 -1.41 -5.03; Ti 0.11 -5.29 -5.99; Ti 0.10 -5.29 5.99; Si 0.11 -1.30 7.98; Si 0.11 -1.30 -7.98; Si 1.29 1.66 7.98; Si 1.29 1.66 -7.98; Si 3.69 2.67 6.93; Si 3.69 2.67 -6.94; Si 3.70 -3.25 6.93; Si 3.70 -3.25 -6.94; Si -3.49 1.66 7.98; Si -3.49 1.66 -7.98; Ti 8.47 0.54 3.04; Ti 8.47 0.54 -3.04; Ti -1.08 0.73 8.93; Ti -1.08 0.73 -8.93; Si 1.29 -4.26 7.98; Si 1.29 -4.27 -7.98; Si -8.26 -0.39 -4.00; Si -8.26 -0.40 4.00; Si 0.11 4.62 7.98; Si 0.11 4.62 -7.98; Si -4.66 -1.30 7.98; Si -4.66 -1.30 -7.98; Si 4.89 -1.30 7.98; Si 4.89 -1.30 -7.98; Ti -2.30 -2.23 -8.93; Ti -2.30 -2.23 8.93; Ti 2.48 -2.23 -8.93; Ti 2.48 -2.24 8.93; Ti 3.70 0.73 8.92; Ti 3.70 0.73 -8.93; Si -7.07 -0.29 6.94; Si -7.07 -0.29 -6.94; Ti -2.30 3.69 -8.93; Ti -2.30 3.69 8.93; Ti 2.48 3.69 8.93; Ti 2.48 3.69 -8.93; Si 7.26 -0.29 6.94; Si 1.31 -0.20 9.96; Si 7.26 -0.29 -6.94; Si 1.31 -0.20 -9.96; Si 6.07 1.66 7.98; Si 6.07 1.66 -7.98; Si 0.10 2.76 9.96; Si 0.10 2.76 -9.96; Ti -1.08 -5.19 8.93; Ti -1.08 -5.19 -8.93; Si 0.10 -3.16 9.96; Si 0.10 -3.16 -9.96; Si -3.47 -0.20 9.96; Si -3.47 -0.20 -9.96; Ti -5.85 0.73 8.93; Ti -5.85 0.73 -8.93; Si -1.08 -1.16 10.80; Si -1.08 -1.16 -10.80; Si -2.30 1.80 10.80; Si -2.30 1.80 -10.80; Si 2.48 1.80 10.80; Si 2.48 1.80 -10.80; Si -4.68 2.77 9.96; Si -4.68 2.77 -9.96; Si 4.88 2.76 9.96; Si 4.88 2.76 -9.96; Si 3.70 -1.16 10.80; Si 3.70 -1.16 -10.80; Si 6.08 -0.20 9.96; Si 6.08 -0.20 -9.96; Si -2.30 -4.12 10.80; Si -2.30 -4.12 -10.80; Si 2.48 -4.12 10.80; Si 2.48 -4.12 -10.80; Si -1.08 4.77 10.80; Si -1.08 4.77 -10.80; Ti 0.06 0.87 11.95; Ti 1.34 -2.10 11.95; Si -5.86 -1.16 10.80; Si -5.86 -1.16 -10.80; Ti -3.44 -2.10 11.95; Ti 1.34 3.83 11.95; Ti -4.71 0.87 11.95; Ti 4.84 0.87 11.95; Si -8.25 -0.20 9.96; Si -8.25 -0.20 -9.96; Ti 0.06 -5.06 11.95; Ti 6.12 -2.10 11.95"}, "run_times": ["relaxations with the learned potential PET-MAD, which propose the guest's sites, 3 runs (96 to 192 atoms): 52 to 371 s each on 16 vCPUs (AMD EPYC).", "r²SCAN relaxation, 12 runs (96 to 192 atoms): 70 to 999 s each on 8 vCPUs (AMD EPYC, Intel Xeon).", "r²SCAN single point, with a search for lower electronic states, in the DFT code, 2 runs (96 atoms): 284 to 332 s each on 8 vCPUs (AMD EPYC).", "PBEsol stresses of the perfect crystal, for its lattice, in the DFT code (6 atoms): 76 s on 16 vCPUs (AMD EPYC).", "PBEsol single point, with a search for lower electronic states, in the DFT code, 2 runs (96 atoms): 169 to 220 s each on 8 vCPUs (AMD EPYC).", "RPBE stresses of the perfect crystal, for its lattice, in the DFT code (6 atoms): 59 s on 16 vCPUs (AMD EPYC).", "RPBE single point, with a search for lower electronic states, in the DFT code, 2 runs (96 atoms): 164 to 188 s each on 8 vCPUs (Intel Xeon).", "r²SCAN single point, with a search for lower electronic states, in the DFT code (192 atoms): 32 s on one H100.", "r²SCAN single point, with a search for lower electronic states, in the DFT code, 5 runs (192 atoms): 29 to 51 s each on one H200.", "PBEsol single point, with a search for lower electronic states, in the DFT code, 4 runs (192 atoms): 21 to 25 s each on one H200.", "PBEsol single point, with a search for lower electronic states, in the DFT code (192 atoms): 21 s on one H100.", "RPBE single point, with a search for lower electronic states, in the DFT code, 5 runs (192 atoms): 19 to 34 s each on one H200."]}